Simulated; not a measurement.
{"formula": "FeCoNi2", "space_group": "Cmmm", "property": "electric field gradients and quadrupole couplings", "method": {"name": "r²SCAN", "program": "our DFT code", "known_error": "In our tests on 74 crystals, none a known magnet or with a U, 83 quadrupole couplings lay typically 10% from the measured ones, but small ones can be far off, and in four salts with nearly degenerate d orbitals Fe's Mössbauer splittings were mostly 1.6 to 3 times too large."}, "notes": ["The gradients are for atoms at rest. Vzz is the tensor's principal value of largest size. A coupling is the size of eQVzz/h, for the isotope's tabulated quadrupole moment Q (Stone, IAEA, INDC(NDS)-0833, 2021).", "The gradient at Ni is less sure than the known error says. In our repeats of gradients over 0.3 × 10²¹ V/m² that passed our other checks, our DFT code's and VASP's sizes differed by over a quarter at 17 of 48 sites of Ni and 12 of 44 of Ir, against 4% of all others.", "The gradients are those of the magnetic state, whose order, uneven filling of the orbitals or slight distortion can give a site a gradient or an asymmetry that the structure's symmetry forbids. Where it makes a site's atoms differ, the largest is given. An NQR line leaves out the hyperfine field of that order, which would split it.", "The remaining notes are on the crystal's structure and ground state.", "r²SCAN puts the magnetic metals Cr, Fe and Co too low in energy beside many of their compounds, so one that has been made can seem unstable, most of all where that element is among its competing phases.", "r²SCAN can give a metal moments that are too large, or that the real one lacks, and can choose the wrong order."], "caution": "Some of these results are doubtful; see the notes after them.", "structure": {"cell": {"a": 4.949, "b": 7.123, "c": 2.475}, "sites": [["Fe", "2a", 0, 0, 0], ["Co", "2b", 0.5, 0, 0], ["Ni", "4f", 0.25, 0.25, 0.5]], "relaxed_in": "r²SCAN", "starting_structure": "a calculated one from the Alexandria database"}, "values": {"sites": {"Fe": {"Vzz_1e21_V_per_m2": -2.67, "asymmetry": 0.84}, "Co": {"Vzz_1e21_V_per_m2": 2.63, "asymmetry": 0.56, "Vzz_axis": "along c (towards a neighbouring Co)", "isotope": "59Co", "quadrupole_coupling_size_MHz": 26.7, "highest_NQR_line_MHz": 5.53}, "Ni": {"Vzz_1e21_V_per_m2": -0.82, "asymmetry": 0.55, "isotope": "61Ni", "quadrupole_coupling_size_MHz": 3.2, "highest_NQR_line_MHz": 1.68}}}, "ground_state": {"method": "r²SCAN", "program": "our DFT code", "energy_above_hull_meV_per_atom": 46, "magnetic_order": "ferromagnetic"}, "notes_on_the_results": {"notes": ["By Löwdin's projections, Co's d orbitals hold 7.74 electrons, and dxy + dx²−y² − (dxz + dyz)/2 − dz² is +0.10, with z along the axis of Vzz. These counts move charge from anions to cations, so they compare only between sites with like neighbours, and to about 0.03 electron. A positive imbalance makes Vzz more positive, but uneven p orbitals, which aren't counted, often outweigh it.", "At Fe and Ni, a coarser mesh of k-points may change the gradient by up to a quarter, or by 0.04 × 10²¹ V/m² where it is small.", "Where the asymmetry is near 1, Vzz's sign and axis say little.", "The remaining notes are on the crystal's structure and ground state.", "Another structure of this formula, one from Alexandria in space group P4/mmm, lies 23 meV per atom below the crystal."]}, "run_times": {"this_property": ["Our DFT code, r²SCAN single point with electric field gradients, 2 runs (4 atoms, spin-polarised): 97 s (8,832 k-points) and 3.1 min (23,552 k-points) on 16 vCPUs (Intel Xeon).", "Our DFT code, r²SCAN single point (4 atoms, 4,800 k-points, spin-polarised): 64 s on 16 vCPUs (Intel Xeon).", "Together these used 93 vCPU-minutes."]}}